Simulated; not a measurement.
{"material": "amorphous GeO₂", "defect": "interstitial Cl", "method": "These results are calculated by density functional theory, in the hybrid HSE06 unless a key names another functional. The film is modelled by 6 periodic cells, with no surface, which were chosen from 11 for a low energy and a wide gap. First the learned potential PET-MAD-S 1.6 quenched them from the melt at about 60 K/ps, with springs to keep hot anions from pairing. r²SCAN then aged each by keeping whichever of over 100 local disturbances lowered it, and r²SCAN+rVV10 relaxed it to zero stress. Plain r²SCAN then relaxed its atoms once more. Each site is a random hollow of a cell. The film only relaxes about the defect, and isn't melted or annealed with it, so an impurity that was there during growth may be bonded otherwise. The search can move the defect by a bond or more, and to another place at each charge. Our plane-wave PAW DFT code relaxed each charge at fixed volume and spin, first in r²SCAN (500 eV) from distorted starts and from the neighbouring charges' structures, and then in HSE06 (450 eV) from the best of those, at the k-point (¼, ¼, ¼), with Γ too for the band edges. Spin–orbit coupling and zero-point motion are left out. Charged cells have Kumagai and Oba's correction, and vertical levels that of Gake et al., both in our own code, with the film's dielectric constants from perturbation theory in r²SCAN, at Γ in one to three of its cells.", "known_error": "In our tests, mostly on vacancies, H and main-group guests in oxides and nitrides, a site's thermodynamic level in HSE06 moved by 0.05 eV in VASP at the same structures (root mean square), by 0.2 in a cell four times as large, and by 0.2 with 60% more starts, which moved a mean of six sites by 0.1. Most hardly moved, and a few by 1 eV or more. Those starts moved HSE06's vertical levels by 0.4 eV, and formation energies in both HSE06 and r²SCAN by 0.2, apart from two sites in Si₃N₄. Where we compared them, HSE06's gaps of such cells lay from about 1.5 eV under measured ones (SiO₂ and AlN) to about 1 over (Nb₂O₅), so whether a level near an edge is in a real film's gap isn't settled.", "check_against_measurements": "In HSE06, eleven vertical levels in amorphous oxides were 0.9 eV from measured absorption, photoemission and detrapping energies (root mean square), which misses our bar of 0.6, though an absorption also has the attraction that these leave out. The error in a change was 1.2 eV, against 2.1 for predicting none. HSE06's thermodynamic levels in two silicate glasses failed against redox potentials in melts: under 80% of pairs were in order, and changes were worse than predicting none. A melt compensates each charge and these cells don't, and the errors follow the defect's charge, by about 1 eV for each unit.", "warnings": [], "definitions": "A level is the Fermi level at which two relaxed charges are equal in energy, whatever barrier lies between them. A vertical level keeps the atoms of its first charge, and has no attraction between electron and hole. Each method's edges are its own highest filled and lowest empty levels of the same cell with nothing added. They can be tail states, and they and the film's own traps can lie on the miscoordinated atoms that a fast quench leaves. U is the level at which a charge gains an electron less that at which it loses one. It is given only at sites where every carrier is on or beside the defect, so its mean needn't be the difference of the mean levels. A carrier counts as spread if under about half of it lies in a sphere of 15 atoms' volume. So small a cell can't hold a shallow, hydrogen-like state. A state with no unpaired electron is spin-restricted. Each method has its own state of each charge, which is the lowest that it found, except that one with a spread carrier has to be 0.7 eV lower to count, and one with a carrier trapped elsewhere 0.5 eV. Charges that weren't tried can be lower, as the film itself can trap further carriers. A bond is any contact within 0.45 Å of the covalent radii's sum that no third atom bridges at over 80°. Formation energies have the Fermi level at the method's own valence edge, and exchange atoms with Cl₂ molecules. They leave out what the glass itself gained, where undoing the defect shows a gain.", "charges_tried": ["+1", "0", "−1"], "sites": 6, "levels": [{"charges": "+1/0", "above_valence_edge_in_hse06_ev": {"mean": 2.09, "standard_deviation": 0.52, "sites": 6}, "below_conduction_edge_in_hse06_ev": {"mean": 3.14, "standard_deviation": 0.51, "sites": 6}, "above_valence_edge_by_site_in_hse06_ev": [2.18, 2.15, 2.24, 1.07, 2.27, 2.6], "above_valence_edge_where_all_carriers_are_on_or_beside_the_defect_in_hse06_ev": {"mean": 2.29, "standard_deviation": 0.18, "sites": 5}, "above_valence_edge_in_r2scan_ev": {"mean": 1.14, "standard_deviation": 0.44, "sites": 6}, "notes_on_hse06": ["At 1 of the 6 sites a carrier lies mainly on the film's atoms beyond the defect's first neighbours at charge 0, in a trap that the film has anyway or that the defect made."]}, {"charges": "0/−1", "above_valence_edge_in_hse06_ev": {"mean": 2.24, "standard_deviation": 0.34, "sites": 6}, "below_conduction_edge_in_hse06_ev": {"mean": 2.98, "standard_deviation": 0.33, "sites": 6}, "above_valence_edge_by_site_in_hse06_ev": [2.32, 2.41, 2.72, 1.73, 2.28, 2.0], "above_valence_edge_where_all_carriers_are_on_or_beside_the_defect_in_hse06_ev": {"mean": 2.34, "standard_deviation": 0.26, "sites": 5}, "above_valence_edge_in_r2scan_ev": {"mean": 1.34, "standard_deviation": 0.29, "sites": 6}, "notes_on_hse06": ["At 1 of the 6 sites a carrier lies mainly on the film's atoms beyond the defect's first neighbours at charge 0, in a trap that the film has anyway or that the defect made."]}, {"charges": "+1/−1", "above_valence_edge_in_hse06_ev": {"mean": 2.16, "standard_deviation": 0.38, "sites": 6}, "below_conduction_edge_in_hse06_ev": {"mean": 3.06, "standard_deviation": 0.37, "sites": 6}, "above_valence_edge_by_site_in_hse06_ev": [2.25, 2.28, 2.48, 1.4, 2.27, 2.3], "above_valence_edge_in_r2scan_ev": {"mean": 1.24, "standard_deviation": 0.3, "sites": 6}}], "vertical_levels": [{"from_charge": "+1", "to_charge": "0", "above_valence_edge_in_hse06_ev": {"mean": 4.99, "standard_deviation": 0.0, "sites": 2}, "below_conduction_edge_in_hse06_ev": {"mean": 0.23, "standard_deviation": 0.12, "sites": 2}, "above_valence_edge_by_site_in_hse06_ev": [null, 4.99, null, 4.99, null, null], "notes_on_hse06": ["At 4 of the 6 sites there is no value, as a carrier lay away from the defect, the orbital nearest the gap wasn't the defect's, the changed state wasn't found on it, or a calculation failed. The mean leaves such sites out."]}, {"from_charge": "0", "to_charge": "+1", "above_valence_edge_in_hse06_ev": {"mean": -0.21, "standard_deviation": 0.03, "sites": 2}, "below_conduction_edge_in_hse06_ev": {"mean": 5.43, "standard_deviation": 0.14, "sites": 2}, "above_valence_edge_by_site_in_hse06_ev": [null, -0.23, -0.19, null, null, null], "notes_on_hse06": ["At 4 of the 6 sites there is no value, as a carrier lay away from the defect, the orbital nearest the gap wasn't the defect's, the changed state wasn't found on it, or a calculation failed. The mean leaves such sites out.", "At 2 of the 6 sites it lies within the valence band."]}, {"from_charge": "0", "to_charge": "−1", "above_valence_edge_in_hse06_ev": {"mean": 4.73, "standard_deviation": 0.19, "sites": 5}, "below_conduction_edge_in_hse06_ev": {"mean": 0.51, "standard_deviation": 0.13, "sites": 5}, "above_valence_edge_by_site_in_hse06_ev": [4.92, 4.92, 4.75, null, 4.52, 4.54], "notes_on_hse06": ["At 1 of the 6 sites there is no value, as a carrier lay away from the defect, the orbital nearest the gap wasn't the defect's, the changed state wasn't found on it, or a calculation failed. The mean leaves such sites out."]}, {"from_charge": "−1", "to_charge": "0", "above_valence_edge_in_hse06_ev": {"mean": 0.95, "sites": 1}, "below_conduction_edge_in_hse06_ev": {"mean": 4.2, "sites": 1}, "above_valence_edge_by_site_in_hse06_ev": [null, null, 0.95, null, null, null], "notes_on_hse06": ["At 5 of the 6 sites there is no value, as a carrier lay away from the defect, the orbital nearest the gap wasn't the defect's, the changed state wasn't found on it, or a calculation failed. The mean leaves such sites out."]}], "u_by_charge_in_hse06_ev": {"0": {"mean": 0.06, "standard_deviation": 0.41, "sites": 5}}, "states_in_hse06": [{"charge": "+1", "sites_by_where_its_carriers_lie": {"on or beside the defect": 6}, "sites_where_it_is_the_lowest_of_the_charges_tried_somewhere_in_the_gap": 6, "sites_by_unpaired_electrons": {"0": 6}, "sites_with_a_new_bond_between_anions": {"Cl–O": 6}, "bonds_of_the_added_Cl": {"O": {"mean_number": 1.0, "mean_length_angstrom": 1.69}}, "formation_energy_in_hse06_ev": {"mean": -1.0, "standard_deviation": 0.24, "sites": 6}, "formation_energy_in_r2scan_ev": {"mean": -0.33, "standard_deviation": 0.2, "sites": 6}}, {"charge": "0", "sites_by_where_its_carriers_lie": {"on or beside the defect": 5, "some trapped elsewhere in the film": 1}, "sites_where_it_is_the_lowest_of_the_charges_tried_somewhere_in_the_gap": 5, "sites_by_unpaired_electrons": {"1": 6}, "sites_by_element_with_most_spin": {"Cl": 5, "O": 1}, "the_guests_spin_and_bonds_are_of": "the 5 of these sites with no carrier elsewhere", "spin_on_the_added_Cl_where_the_state_has_unpaired_electrons": {"mean": 0.86, "standard_deviation": 0.04, "sites": 5}, "formation_energy_in_hse06_ev": {"mean": 1.08, "standard_deviation": 0.34, "sites": 6}, "formation_energy_in_r2scan_ev": {"mean": 0.81, "standard_deviation": 0.39, "sites": 6}}, {"charge": "−1", "sites_where_it_is_the_lowest_of_the_charges_tried_somewhere_in_the_gap": 6, "sites_by_unpaired_electrons": {"0": 6}, "bonds_of_the_added_Cl": {"Ge": {"mean_number": 1.0, "mean_length_angstrom": 2.16}}, "formation_energy_in_hse06_ev": {"mean": 3.33, "standard_deviation": 0.65, "sites": 6}, "formation_energy_in_r2scan_ev": {"mean": 2.15, "standard_deviation": 0.63, "sites": 6}}], "film": {"cells": 6, "atoms_in_a_cell": {"Ge": 36, "O": 72}, "atoms_of_all_its_cells_by_number_of_bonds_in_r2scan": {"Ge": {"4": 215, "5": 1}, "O": {"2": 431, "3": 1}}, "density_in_r2scan_rvv10_g_per_cm3": 3.62, "static_dielectric_constant_in_r2scan": 5.36, "electronic_dielectric_constant_in_r2scan": 2.6, "gap_in_hse06_ev": 5.22, "gap_in_r2scan_ev": 3.94, "cells_found_to_trap_one_hole_stably_with_nothing_added_in_hse06": "6 of 6", "level_of_that_hole_above_valence_edge_in_hse06_ev": {"mean": 0.5, "standard_deviation": 0.11, "sites": 6}, "cells_found_to_trap_one_electron_stably_with_nothing_added_in_hse06": "1 of 6"}, "run_times": ["a batch of r²SCAN relaxations in our DFT code, 155 runs (108 to 109 atoms): 17 to 2,243 s each on 16 vCPUs (AMD EPYC, Intel Xeon).", "a batch of r²SCAN single points in our DFT code, 6 runs (108 atoms): 11 to 20 s each on 16 vCPUs (AMD EPYC).", "a batch of HSE06 relaxations in our DFT code, 41 runs (2 to 109 atoms): 10 to 1,620 s each on 16 vCPUs (AMD EPYC).", "a batch of HSE06 single points in our DFT code, 12 runs (108 to 109 atoms): 38 to 7,210 s each on 16 vCPUs (AMD EPYC)."]}